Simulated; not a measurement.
{"formula": "Mn2I5Br", "space_group": "Pm", "property": "band gap", "method": {"name": "HSE06, without phonons or spin–orbit coupling", "program": "dft", "known_error": "In our tests on 44 magnetic insulators of 3d metals, HSE06 missed the measured gap, mostly an edge of absorption, by 0.7 eV on average, and was usually too wide."}, "notes": ["Whether the gap is direct is judged in the zone of the magnetic cell, which is twice as large as the crystal's primitive cell and folds its bands.", "Spin–orbit coupling, which is left out, may narrow or close this gap.", "In our tests on 207 iodides, it took 0.2 eV off the gap in the median, and up to 0.5.", "HSE06 can hold up moments and open a false gap in a compound that is really a metal, as many with one d electron or a mixed valence are.", "HSE06 with spin–orbit coupling isn't set up here for magnets.", "The remaining notes are on the crystal's structure and ground state.", "r²SCAN+U+rVV10 can choose the wrong magnetic order, or give one to a crystal that really has none."], "caution": "The crystal's structure or ground state is in some doubt; see the notes after the results.", "structure": {"cell": {"a": 6.374, "b": 7.081, "c": 6.466, "beta": 108.93}, "sites": [["Mn", "2c", 0, 0.2551, 0], ["I", "1a", 0.0026, 0, 0.3412], ["I", "1a", 0.3487, 0, 0.0037], ["I", "1a", 0.6876, 0, 0.6895], ["I", "1b", 0.0507, 0.5, 0.6683], ["I", "1b", 0.3315, 0.5, 0.3241], ["Br", "1b", 0.7007, 0.5, 0.0108]], "relaxed_in": "r²SCAN+U+rVV10 (U = 1.7 eV on Mn)", "starting_structure": "a calculated one from the Open Quantum Materials Database"}, "values": {"band_gap_eV": 0.23, "gap_type": "indirect", "least_direct_gap_eV": 0.4, "band_gap_with_spin_orbit_eV": null, "sizes_of_the_largest_moments_within_atomic_spheres_μB": {"Mn": 4.44, "I": 0.36}}, "ground_state": {"method": "r²SCAN+U+rVV10", "program": "dft", "energy_above_hull_meV_per_atom": 145, "band_gap_eV": 0.0, "band_gap_with_spin_orbit_eV": 0.0, "magnetic_order": "antiferromagnetic"}, "notes_on_the_results": {"notes": ["The remaining notes are on the crystal's structure and ground state.", "The crystal's relaxation began in space group Amm2 with 8 atoms in the primitive cell, and didn't keep that symmetry.", "The crystal comes out as a metal with its U, which suits insulators: a U favours moments, and an order of charges or orbitals that would open a gap can be missed.", "Spin–orbit coupling takes the ground state's density of states at the Fermi level from 0.14 to 0.18 per eV per atom."]}, "run_times": {"this_property": ["HSE06 single point with band energies, 3 runs (16 atoms, 36 k-points, spin-polarised): from 2.9 min (bands at 5 k-points) to 4.0 min (bands at 14 k-points) on 32 vCPUs (Intel Xeon), summing to 10 min.", "PBEsol+U single point, 2 runs (16 atoms, 4 k-points, spin-polarised): 17 s each on 4 vCPUs (Intel Xeon).", "PBEsol+U search for the lowest filling of the orbitals (16 atoms, 4 k-points, spin-polarised, light settings): 74 s on 4 vCPUs (Intel Xeon).", "Together these used 5.5 vCPU-hours."]}}